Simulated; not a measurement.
{"formula": "NbRh2Ir", "space_group": "P4/mmm", "property": "Bader charges", "method": {"name": "r²SCAN, with Bader's analysis of the density", "program": "our DFT code", "known_error": "In our tests on over 100 crystals, our DFT code's and VASP's mean charges of an element differed by 0.01 e in the median, and by about 0.3 e at most, in perchlorates, where our DFT code's match a calculation with all the electrons."}, "notes": ["A Bader charge is not an oxidation state: in a salt it's usually smaller, and in an alloy it also counts how the atoms share the space.", "Our own script averages the atoms' charges, and gives any maximum of the density on a bond between two like atoms of a non-metal or metalloid to those atoms.", "Electrons between the atoms, as in an electride, count as an atom's unless the density has a maximum there.", "The values leave out spin–orbit coupling."], "structure": {"cell": {"a": 3.867, "c": 3.899}, "sites": [["Nb", "1a", 0, 0, 0], ["Rh", "2e", 0, 0.5, 0.5], ["Ir", "1c", 0.5, 0.5, 0]], "relaxed_in": "r²SCAN", "starting_structure": "a calculated one from the Alexandria database"}, "values": {"mean_charges_e": {"Nb": 1.57, "Rh": -0.4, "Ir": -0.77}, "mean_basin_volumes_Å3": {"Nb": 11.6, "Rh": 14.8, "Ir": 17.1}}, "ground_state": {"method": "r²SCAN", "program": "our DFT code", "energy_above_hull_meV_per_atom": 3, "magnetic_order": "none"}, "run_times": {"this_property": ["Our DFT code, r²SCAN single point with Bader charges (4 atoms, 3,456 k-points): 34 s on 4 vCPUs (Intel Xeon)."]}}